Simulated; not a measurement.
{"formula": "C12H10Br2N2Zn", "space_group": "P-1", "property": "refractive index and optical absorption", "method": {"name": "r²SCAN+rVV10 by independent particles, moved to HSE06's gap, without excitons, local fields, phonons or spin–orbit coupling", "program": "dft", "known_error": "In our tests on 54 crystals with direct gaps over 1.2 eV, it missed the refractive index measured below the gap by 3% on average, while Abbe numbers were about a quarter too high, and absorption near the edge was often only half the measured."}, "notes": ["Local fields would lower the index and the absorption most for light polarised perpendicular to its chains.", "The onsets share the error of HSE06's gap. In our tests on 150 semiconductors to which it gave 1 to 4 eV, HSE06 missed the measured gap by 0.3 eV on average, and was up to about 1 eV too narrow in ionic ones.", "Coordinates of k are in the reciprocal axes of the conventional cell.", "The remaining notes are on the crystal's structure and ground state.", "The gap in r²SCAN+rVV10 is typically 20 to 30% too narrow, by our tests."], "values": {"refractive_index_at_long_wavelengths": 1.9, "electronic_permittivity": 3.63, "refractive_index_at_589_nm": 2.02, "refractive_index_at_589_nm_by_polarisation": {"at 46° from b": 1.84, "at 48° from c": 2.0, "at 30° from a": 2.21}, "birefringence_at_long_wavelengths": 0.273, "birefringence_at_589_nm": 0.372, "abbe_number": 8.3, "onset_of_direct_absorption_at_1_per_μm_eV": 3.26, "onset_above_band_gap_eV": 0.0, "onset_of_direct_absorption_at_10_per_μm_eV": 3.35, "direct_absorption_at_589_nm_per_μm": 0, "efficiency_of_an_ideal_solar_cell_0.5_μm_thick_by_direct_absorption_percent": 2.4}, "structure": {"cell": {"a": 5.43, "b": 7.721, "c": 15.386, "alpha": 77.87, "beta": 88.29, "gamma": 89.58}, "sites": [["N", "2i", 0.1217, 0.3263, 0.3227], ["N", "2i", 0.1316, 0.6632, 0.153], ["H", "2i", 0.0046, 0.219, 0.747], ["H", "2i", 0.0377, 0.4726, 0.6252], ["H", "2i", 0.0317, 0.1035, 0.6266], ["H", "2i", 0.0609, 0.2693, 0.0564], ["H", "2i", 0.262, 0.1075, 0.2805], ["H", "2i", 0.2494, 0.565, 0.0439], ["H", "2i", 0.3228, 0.0461, 0.836], ["H", "2i", 0.3487, 0.6606, 0.5329], ["H", "2i", 0.3533, 0.163, 0.5142], ["H", "2i", 0.4012, 0.0702, 0.0808], ["Zn", "2i", 0.3486, 0.5048, 0.2425], ["C", "2i", 0.0253, 0.2275, 0.8157], ["C", "2i", 0.0461, 0.6127, 0.6252], ["C", "2i", 0.0436, 0.9635, 0.6263], ["C", "2i", 0.0573, 0.2561, 0.9877], ["C", "2i", 0.1218, 0.1527, 0.3223], ["C", "2i", 0.1164, 0.6511, 0.0676], ["C", "2i", 0.2038, 0.131, 0.8664], ["C", "2i", 0.2206, 0.7193, 0.5736], ["C", "2i", 0.2232, 0.9008, 0.5734], ["C", "2i", 0.226, 0.1456, 0.955], ["C", "2i", 0.3972, 0.0237, 0.52], ["C", "2i", 0.4111, 0.0513, 0.0128], ["Br", "2i", 0.3821, 0.6543, 0.8344], ["Br", "2i", 0.4579, 0.6983, 0.3381]], "relaxed_in": "r²SCAN+rVV10", "starting_structure": "a measured one from the Crystallography Open Database"}, "ground_state": {"method": "r²SCAN+rVV10", "program": "dft", "energy_above_hull_meV_per_atom": 197, "magnetic_order": "none"}, "notes_on_the_results": {"notes": ["Every transition is moved up by 0.68 eV, which makes the least direct gap 3.26 eV, as in HSE06. That is also its band gap.", "The transition across r²SCAN+rVV10's least direct gap, at the zone-boundary point k = (0.5, 0.5, 0), is weak: its Kane energy 2|p|²/m is 0.48 eV, as a mean over polarisations. The first transition at that point whose mean Kane energy is 1 eV or more lies 0.12 eV higher. But absorption is strong just above that gap, so the transition across the least direct gap doesn't describe the edge.", "Some polarisation reaches 1 per μm at 3.26 eV, and at 3.46 eV all of them do, a spread of 0.20 eV. The first polarisation lies at 56° from c and the last at 36° from b, 81° apart.", "Up to 10 eV, the mean ε₂, smoothed by 0.1 eV, has peaks of 6.9 at 3.5 eV, 1.3 at 4.7 eV, 2.4 at 6.7 eV and 2.1 at 7.8 eV."]}, "run_times": {"this_property": ["HSE06 single point with band energies (54 atoms, 18 k-points, bands at 7 k-points): 40 s on 32 vCPUs (AMD EPYC).", "r²SCAN+rVV10 single point with independent-particle optics (54 atoms, 30 k-points, 238 bands, k·p interpolation between the k-points): 51 s on 16 vCPUs (AMD EPYC).", "r²SCAN+rVV10 single point with independent-particle optics (54 atoms, 30 k-points, 1 k-point for the optics, 79 empty bands): 40 s on 16 vCPUs (AMD EPYC).", "Together these used 46 vCPU-minutes."]}}